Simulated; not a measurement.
{"series": "The residual resistivity of Ru (hcp) with Ta on sites of Ru", "what_changes": "their number", "about": "These values are gathered from the members' own records, and the series may have further members that aren't given here. A pair of members is compared in the methods that have both. The methods disagree on it if two put it in opposite orders, each by more than any stated margin, and it's otherwise too close to tell if one is within that margin. Signs are counted likewise. A percentage is null where the mean size is within the margin. Agreement between methods doesn't show that they're right.", "quantities": [{"quantity": "the residual resistivity, in µΩ·cm", "methods_and_checks": ["The Kubo–Greenwood formula on plane-wave DFT in VASP, with our own extrapolation from an added scattering rate η to none, in three random supercells of about 200 sites, with their atoms at rest after relaxations by a learned potential and then PBEsol. The cells' scatter leaves a value unsure by several per cent or more, in all the methods alike, so close members' order is unsure. We didn't calculate whether a crystal would hold so much disorder. We compared about 680 of our results with about 3 defects for each 100 sites, in PBEsol, with the dilute limit by another method and program, which they needn't match exactly. In hosts with ample carriers, about 530 defects with no spin gave a median of 0.99 times that limit, with four fifths between 0.78 and 1.22 times, and all between 0.3 and 2.5. Another 70 weak scatterers, whose limit is under 5 µΩ·cm, gave 0.8 to 2.3 times, and 34 that were run with spin 0.2 to 1.9. In semimetals and other hosts with few carriers, 46 gave 0.1 to 3.3 times. That leaves out the cases that we call unresolved and ten whose guests lay in another place, and no larger amount was compared. The functionals share these errors, so their spread is no bound on them. This method narrowly passed its lab check on crystals. r²SCAN (or PBEsol, for three with moments) was off by a factor of 1.32 on average, where our limit for passing is 1.35, against the measured residual resistivities of 21 crystals with 2 to 26% of vacancies or solutes. It gave 0.6 to 1.3 times the measured value, but 3.5 times for one nitride whose perfect crystal is unstable. It put in the right order all ten pairs that differ only in amount, and whose measured values differ by over 20%. None had interstitials or exchanged atoms, and none was of NiAl, TiN, Ru, Mo, Rh or Ir."], "members": [{"member": "3.1 for each 100 of all its sites", "r²SCAN": 8.5, "PBEsol": 8.3, "LDA": 8.3}, {"member": "6.2 for each 100 of all its sites", "r²SCAN": 18.7, "PBEsol": 18.3, "LDA": 17.9}, {"member": "12.0 for each 100 of all its sites", "r²SCAN": 36.3, "PBEsol": 35.9, "LDA": 36.0}], "agreement": {"margin": 2.0, "all methods": {"on_each_member's_sign": {"agree": 3, "disagree": 0}, "on_each_pair's_order": {"agree": 3, "disagree": 0}}, "PBEsol against r²SCAN": {"on_each_member's_sign": {"agree": 3, "disagree": 0}, "on_each_pair's_order": {"agree": 3, "disagree": 0}, "mean_difference": -0.333, "mean_absolute_difference_as_percent_of_the_mean_size": 1.6, "mean_absolute_difference_in_changes_between_members_as_percent_of_their_mean_size": 0.7}, "LDA against r²SCAN": {"on_each_member's_sign": {"agree": 3, "disagree": 0}, "on_each_pair's_order": {"agree": 3, "disagree": 0}, "mean_difference": -0.433, "mean_absolute_difference_as_percent_of_the_mean_size": 2.0, "mean_absolute_difference_in_changes_between_members_as_percent_of_their_mean_size": 2.2}}}]}